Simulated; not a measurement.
{"formula": "Ba2Al3Si2", "space_group": "C2/m", "property": "electric field gradients and quadrupole couplings", "method": {"name": "r²SCAN", "program": "dft", "known_error": "In our tests on 74 crystals, 83 quadrupole couplings of various elements lay typically 10% from the measured ones, and within 25% four times in five, though small ones can be far off."}, "notes": ["The gradients are for atoms at rest. Vzz is the tensor's principal value of largest size. A coupling is the size of eQVzz/h, for the isotope's tabulated quadrupole moment Q (Stone, IAEA, INDC(NDS)-0833, 2021). A site's number counts its element's sites in the structure's order."], "caution": "Some of these results are doubtful; see the notes after them.", "values": {"sites": {"Ba": {"Vzz_1e21_V_per_m2": -3.38, "asymmetry": 0.58, "isotope": "137Ba", "quadrupole_coupling_size_MHz": 19.3, "highest_NQR_line_MHz": 10.2}, "Al1": {"Vzz_1e21_V_per_m2": -2.73, "asymmetry": 0.08, "Vzz_axis": "at 25° to its shortest bond (to Al)", "isotope": "27Al", "quadrupole_coupling_size_MHz": 9.69, "highest_NQR_line_MHz": 2.9}, "Al2": {"Vzz_1e21_V_per_m2": -1.1, "asymmetry": 0.39, "Vzz_axis": "towards a neighbouring Al", "isotope": "27Al", "quadrupole_coupling_size_MHz": 3.9, "highest_NQR_line_MHz": 1.14}, "Si": {"Vzz_1e21_V_per_m2": -1.96, "asymmetry": 0.63}}}, "structure": {"cell": {"a": 13.026, "b": 4.075, "c": 7.119, "beta": 98.63}, "sites": [["Ba", "4i", 0.3278, 0, 0.2619], ["Al", "2a", 0, 0, 0], ["Al", "4i", 0.055, 0, 0.3626], ["Si", "4i", 0.3835, 0, 0.7948]], "relaxed_in": "r²SCAN", "starting_structure": "a calculated one from the Alexandria database"}, "ground_state": {"method": "r²SCAN", "program": "dft", "energy_above_hull_meV_per_atom": 107, "magnetic_order": "none"}, "notes_on_the_results": {"notes": ["By Löwdin's projections, Al1's p orbital along the axis of Vzz holds 0.77 electrons, and the two across it 0.64 each on average; Al2's p orbital along the axis of Vzz holds 0.75 electrons, and the two across it 0.72 each on average. These counts move charge from anions to cations, so they compare only between sites with like neighbours, and to about 0.03 electron. In our tests an imbalance of under 0.2 electron followed the gradient poorly.", "At Ba and Si, a coarser mesh of k-points may change the gradient by up to a quarter, or by 0.04 × 10²¹ V/m² where it is small."]}, "run_times": {"this_property": ["r²SCAN single point with electric field gradients, 2 runs (7 atoms): 5 s (1,024 k-points) and 20 s (2,400 k-points) on 16 vCPUs (AMD EPYC).", "r²SCAN single point (7 atoms, 540 k-points): 6 s on 16 vCPUs (AMD EPYC).", "Together these used 8.3 vCPU-minutes."]}}